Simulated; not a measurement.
{"formula": "TbCd2", "space_group": "P6/mmm", "property": "vacancy", "of": {"defect": "Cd vacancy", "charge": 0}, "method": {"name": "r²SCAN supercell, relaxed in a fixed cell", "program": "our DFT code", "known_error": "In 25 pure metals the vacancy's energy was 0.3 eV from the measured one on average and up to 1.1 eV off; no alloy or metallic compound was checked, and of magnetic compounds only two oxides, whose O vacancies were 0.3 and 0.9 eV too high."}, "notes": ["It is in a ferromagnetic supercell of 48 atoms that repeats every 9.8 Å.", "The 4f electrons of Tb are held in the core, so their moments are left out, and their number can't change beside a vacancy.", "In the compound the chemical potential of Cd is at most its element's, and wherever it is lower, the vacancy costs less by as much.", "The remaining notes are on the crystal's structure and ground state.", "Tb is calculated as trivalent, with its 4f electrons held in the core, so their moment and levels are left out. Its PAW file is pslibrary's, regenerated with an added f projector that was set by agreement with VASP."], "caution": "The crystal's structure or ground state is in some doubt; see the notes after the results.", "values": {"formation_energy_with_its_atom_put_in_its_element_eV": 1.62, "the_same_with_no_atom_moved_eV": 1.74, "element_as": "hcp Cd (space group P6_3/mmc)", "change_of_net_moment_without_4f_moments_muB": -0.6}, "structure": {"cell": {"a": 4.907, "c": 3.49}, "sites": [["Tb", "1a", 0, 0, 0], ["Cd", "2d", "1/3", "2/3", 0.5]], "relaxed_in": "r²SCAN", "starting_structure": "a measured one from the Crystallography Open Database"}, "ground_state": {"method": "r²SCAN", "program": "our DFT code", "energy_above_hull_meV_per_atom": 0, "magnetic_order_without_4f_moments": "ferromagnetic", "kind_of_order_is_decided_in_this_method": false}, "notes_on_the_results": {"notes": ["Relaxing moves the nearest atoms: 3 Cd by 0.06 Å inwards; 6 Tb by 0.04 Å inwards.", "A learned potential (PET-OMat) gave DFT its first guess, and found no other low minimum by pushing the atoms around this vacancy.", "The remaining notes are on the crystal's structure and ground state.", "The magnetic order is undecided, since the lowest states are too close to rank with confidence. DFT often gives a metal weak moments, outside its 4f shells, that the real one lacks, so this one's may not be real. In the real crystal, ordered 4f spins can induce such weak moments, and set their order."]}, "run_times": {"this_property": ["The learned potential PET-OMat, relaxations of a supercell with a vacancy (47 atoms, 1 defect position): 43 s on 16 vCPUs (AMD EPYC).", "Our DFT code, r²SCAN relaxation in a fixed cell, 3 runs (18 k-points, spin-polarised, 5 steps): from 1.9 min (48 atoms) to 2.8 min (47 atoms) on 16 vCPUs, summing to 6.9 min.", "Our DFT code, r²SCAN single point, 3 runs (3 atoms, spin-polarised): from 9 s (288 k-points) to 26 s (2,880 k-points) on 4 vCPUs (AMD EPYC), summing to 44 s.", "Our DFT code, r²SCAN single point, 2 runs (47 atoms, spin-polarised): 1.9 min (18 k-points) and 8.4 min (180 k-points) on 16 vCPUs (AMD EPYC).", "Together these used 4.8 vCPU-hours.", "Its runs, timed or not, include those on the perfect crystal, but not any shared ones behind its element's energy."]}}